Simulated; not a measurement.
{"formula": "Mn21Si2C6", "space_group": "R3", "property": "plasma frequency and Fermi velocity", "method": {"name": "r²SCAN", "program": "The DFT code and BoltzTraP2 26.3.1", "known_error": "In our tests on 28 metals, its plasma frequencies missed the measured ones by 13% in the median and were mostly too high, most of all in the magnets Fe and FeSn, at 1.7 and 2.6 times the measured."}, "notes": ["BoltzTraP2 interpolated the bands from 336 irreducible k-points. The sums over the Fermi surface are at 300 K, without spin–orbit coupling. The plasma frequency is Drude's, unscreened. All electrons are taken to have one mean free path λ, which isn't calculated. Correlations that make electrons heavier are left out.", "These are the figures of the magnetic order that is given, and can change much with that order.", "The remaining notes are on the crystal's structure and ground state.", "r²SCAN can give a metal moments that are too large, or that the real one lacks, and can choose the wrong order.", "r²SCAN's large moments on Mn made several metals' volumes over 5% too large in our tests."], "caution": "The crystal's structure or ground state is in some doubt; see the notes after the results.", "structure": {"cell": {"a": 7.491, "c": 18.651}, "sites": [["Mn", "3a", 0, 0, 0], ["Mn", "3a", 0, 0, 0.2312], ["Mn", "3a", 0, 0, 0.6132], ["Mn", "9b", 0.0028, 0.6738, 0.95], ["Mn", "9b", 0.0132, 0.3373, 0.9482], ["Mn", "9b", 0.0183, 0.509, 0.7419], ["Mn", "9b", 0.0949, 0.5523, 0.1685], ["Mn", "9b", 0.1793, 0.3597, 0.8224], ["Mn", "9b", 0.2158, 0.4493, 0.3951], ["Si", "3a", 0, 0, 0.3587], ["Si", "3a", 0, 0, 0.8628], ["C", "9b", 0.0414, 0.5198, 0.8547], ["C", "9b", 0.183, 0.8115, 0.7113]], "relaxed_in": "r²SCAN", "starting_structure": "a calculated one from the Alexandria database"}, "values": {"plasma_frequency_eV": 1.01, "rms_fermi_velocity_1e5_m_per_s": 0.87, "resistivity_times_mean_free_path_1e-16_ohm_m2": 45.7, "lowest_plasma_frequency_eV": 0.99, "highest_plasma_frequency_eV": 1.06, "resistivity_times_mean_free_path_along_best_axis_1e-16_ohm_m2": 41.7, "resistivity_times_mean_free_path_along_worst_axis_1e-16_ohm_m2": 48.0, "spin_polarisation_of_current_percent": 11}, "ground_state": {"method": "r²SCAN", "program": "dft", "energy_above_hull_meV_per_atom": 139, "magnetic_order": "ferrimagnetic", "kind_of_order_is_decided_in_this_method": false}, "notes_on_the_results": {"notes": ["The plasma frequency is 0.99 eV in the ab plane and 1.06 along c, with a root mean square of 1.01.", "The resistivity times λ is 48.0 × 10⁻¹⁶ Ω m² in the ab plane and 41.7 along c, with a harmonic mean of 45.7.", "The mean plasma frequency is 0.75 eV for the majority spin and 0.67 eV for the minority spin, which add in squares. In these sums the two spins have 0.30 and 0.24 states per eV and atom, with root-mean-square velocities of 0.87 and 0.88 × 10⁵ m/s. With one relaxation time, the current's spin polarisation is 11%, in favour of the majority spin.", "The remaining notes are on the crystal's structure and ground state.", "The crystal's relaxation began in space group Fm-3m with 29 atoms in the primitive cell, and didn't keep that symmetry.", "The magnetic order is undecided, since the runs disagree on how the lowest states rank."]}, "run_times": {"this_property": ["r²SCAN single point with band energies, 8 runs (29 atoms, 324 k-points, spin-polarised): from 2.3 min (bands at 56 k-points) to 5.8 min (bands at 160 k-points) on 16 vCPUs (Intel Xeon), summing to 28 min.", "BoltzTraP2, band interpolation and Boltzmann transport, 3 runs (29 atoms): from 6 s (20 bands, 56 irreducible k-points) to 11 s (21 bands, 336 irreducible k-points) on 4 vCPUs (AMD EPYC), summing to 24 s.", "Together these used 7.5 vCPU-hours."]}}